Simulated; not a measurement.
{"property": "adsorption energy", "adsorbate": "F2", "adsorbate_name": "fluorine", "adsorbate_formula": "F2", "surface": "a free monolayer of h-BN", "series": ["Adsorption of fluorinating gases on a free monolayer of h-BN, changing the gas", "Adsorption of F2 on layered materials, changing the material"], "definition": "The energy of the slab with one adsorbate, less those of the relaxed clean slab and the free adsorbate, so that a negative one means binding. It has no zero-point, thermal or spin–orbit term.", "method": "Plane-wave PAW DFT, with a dipole correction and Gaussian smearing of 0.01 eV, extrapolated to none. r²SCAN+rVV10 relaxed the slabs at a cutoff of 570 eV with the Γ point. rev-vdW-DF2, RPBE-D3, HSE06-D3 and ωB97M-V are self-consistent single points on those structures, at 510 eV (570 for ωB97M-V). D3 is the dftd3 library's, with zero damping for RPBE and Becke–Johnson damping for HSE06. The free adsorbate is in a box, at Γ. The DFT code's cutoffs are the middle of a smooth edge, and its single points have its search for lower electronic states. The slab's runs have no spin, and that with the adsorbate was tested for a magnetic state.", "slab": "The sheet has the bulk crystal's lattice, and one atom is held so that it can't drift. Its cell has 25 B and 25 N, and one adsorbate on one side, which is 0.74 per nm².", "search": "The learned potential PET-MAD with D3 proposed poses from 80 starts and 24 further moves, and a second search proposed other sites for a product. DFT took a few steps in 9 trials, and went on to relax 3. The search was for the whole molecule, and didn't look for its reactions, whose products may lie much lower. Starts were put in contact, so a barrier may lie between the gas and a structure here.", "known_errors": "Against 9 measured energies of hydrocarbons, N₂ and CO on graphite or graphene, r²SCAN+rVV10 passed our check. It missed them by 0.01 eV on average (3% of their mean), and changes between like cases by 0.02 eV (7%). The other methods' errors in the energies were 6% in rev-vdW-DF2 and 6% in RPBE-D3. None of those adsorbates had F, so this case counts as unchecked. In 76 adsorptions of molecules on silicon and, less often, its oxide and nitride, mostly weak ones, the mean differences from our values corrected to CCSD(T) were 8% (0.05 eV) for r²SCAN+rVV10, 10% for rev-vdW-DF2, 12% for ωB97M-V, 15% for RPBE-D3 and 17% for HSE06-D3. In 70 random cases, two searches that were at least as thorough as this one differed by over 0.05 eV in five (by up to 1.2 eV, or about 50%), and in a sixth only one of them found a minimum with the molecule whole. So a lower structure is missed in a few per cent or more. In 25 cases, 1.3 to 2 times the area moved the energy by 0.02 eV on average (1%), and 0.19 at most. In 27 cases on nine crystalline faces, a slab half as thick again moved it by 0.01 eV on average (1%) and 0.08 at most, but on rutile TiO₂(110) the thickness moved it by up to 0.3 eV (12%).", "adsorption_energy_eV": {"r²SCAN+rVV10": -0.27, "rev-vdW-DF2": -0.36, "RPBE-D3": -0.26, "HSE06-D3": 0.09, "ωB97M-V": 0.17}, "agreement": "The functionals disagree on the sign, which is negative only in r²SCAN+rVV10, rev-vdW-DF2 and RPBE-D3. They span 0.53 eV, or 196% of r²SCAN+rVV10's value.", "lower_product_from_another_start": {"about": "So in r²SCAN+rVV10 the whole adsorbate is at best metastable. The barrier to this wasn't calculated and may be high, and other products may lie lower.", "binding": "It is split into F (bonded to the surface's N) and F (bonded to the surface's B). Within the adsorbate 1 F–F bond opened.", "energy_from_the_same_zero_eV": {"r²SCAN+rVV10": -1.73, "rev-vdW-DF2": -1.65, "RPBE-D3": -1.43, "HSE06-D3": -1.52, "ωB97M-V": -1.63}}, "in_r²SCAN+rVV10": {"geometry": {"about": "A bond here is a distance within 0.4 Å of the sum of two covalent radii, or 0.3 Å with H.", "binding": "No atom of it is within bonding distance of the surface, and it has no ordinary hydrogen bond.", "pair_that_comes_nearest_to_a_bond_ang": {"adsorbate F to surface N": 2.21}, "height_of_its_lowest_F_over_the_outermost_B_and_N_ang": 2.21, "its_most_changed_bonds_free_and_adsorbed_ang": {"F–F": [[1.397, 1.511]]}, "largest_move_in_the_slab_but_for_H_ang": {"B": 0.02}, "shortest_distance_to_its_periodic_images_ang": 12.5}, "parts_of_the_energy_eV": {"straining_the_slab": 0.02, "straining_the_adsorbate": 0.2, "joining_the_two_in_those_shapes": -0.49}, "rVV10's_term_within_the_whole_eV": -0.07, "bader_charges_e": {"net_on_the_adsorbate's_atoms": -0.24}, "dipole_of_the_free_adsorbate_debye": 0.0, "shift_of_the_vacuum_level_on_adsorption_eV": 0.54, "vibrations": {"about": "Harmonic and unscaled. The slab is fixed. Modes against the surface are rough, and those under 100 cm⁻¹ aren't listed.", "free_per_cm": [1048], "adsorbed_per_cm": [597, 202, 202, 124], "change_of_zero_point_energy_on_adsorption_eV": 0.01}, "structure": {"about": "In Å, from the slab's nearest atom, with z along the outward normal.", "cell_ang": [[12.503, 0.0, 0.0], [-6.251, 10.828, 0.0], [0.0, 0.0, 17.0]], "adsorbate": ["F 0.01 -0.01 3.72", "F 0.00 0.00 2.21"], "nearest_atoms_of_the_slab": ["N 0.00 0.00 0.00", "B 0.00 -1.46 0.00", "B 1.26 0.73 0.00", "B -1.26 0.73 -0.01", "N 1.25 -2.17 -0.01", "N 2.50 0.00 -0.01", "N -1.25 -2.17 -0.01", "N 1.25 2.17 -0.01", "N -2.50 0.00 -0.02", "N -1.25 2.17 -0.02", "B 2.50 -1.44 0.00", "B -2.50 -1.44 -0.01", "B 0.00 2.89 -0.01"]}}, "orbital_levels_from_the_vacuum_eV": {"about": "A thin slab's edges differ from a thick crystal's, and may be those of either face. An empty level within 1.2 eV of the vacuum is left out.", "r²SCAN+rVV10": {"clean_slab_over_the_whole_zone": {"highest_filled": -6.03}, "free_adsorbate": {"highest_filled": -9.88, "lowest_empty": -5.14}, "clean_slab_on_the_mesh": {"highest_filled": -6.44}, "with_the_adsorbate_on_the_mesh": {"highest_filled": -6.95, "lowest_empty": -5.32, "shares_of_those_on_the_adsorbate": [0.0, 0.87]}}, "HSE06": {"clean_slab_over_the_whole_zone": {"highest_filled": -6.57}, "free_adsorbate": {"highest_filled": -11.32, "lowest_empty": -4.13}, "clean_slab_on_the_mesh": {"highest_filled": -7.0}, "with_the_adsorbate_on_the_mesh": {"highest_filled": -7.41, "lowest_empty": -4.74, "shares_of_those_on_the_adsorbate": [0.0, 0.89]}}}, "runs_below": "They are those on the slab with its adsorbate, and any that ran out of memory. The references' had like inputs, and are left out with their warnings. The first steps were stopped after six on purpose, which the DFT code can call a failure.", "run_times": ["search for poses with the learned potential PET-MAD-S 1.6.0 and D3 (52 atoms): 475 s on 16 vCPUs (AMD EPYC).", "r²SCAN+rVV10 first steps from several poses in the DFT code, 3 runs (52 atoms): 56 to 427 s each on 8 vCPUs (AMD EPYC, Intel Xeon).", "r²SCAN+rVV10 relaxation, 3 runs (52 atoms): 34 to 200 s each on 8 vCPUs (AMD EPYC, Intel Xeon).", "relaxations with a learned potential, and not DFT (52 atoms): 19 s on one shared H100.", "r²SCAN+rVV10 forces at displaced structures, for vibrations, in the DFT code (52 atoms): 115 s on 8 vCPUs (AMD EPYC).", "r²SCAN+rVV10 single point, 2 runs (52 atoms): 79 to 97 s each on 8 vCPUs (AMD EPYC, Intel Xeon).", "rev-vdW-DF2 and RPBE single points, 2 runs (52 atoms): 12 to 13 s each on 8 vCPUs (AMD EPYC).", "HSE06 single point, 2 runs (52 atoms): 92 to 151 s each on 8 vCPUs (AMD EPYC, Intel Xeon).", "ωB97M-V single point, 2 runs (52 atoms): 120 to 236 s each on 8 vCPUs (AMD EPYC)."]}